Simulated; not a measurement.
{"formula": "Mg7Zn2Al2", "space_group": "C2/m", "property": "plasma frequency and Fermi velocity", "method": {"name": "r²SCAN", "program": "The DFT code and BoltzTraP2 26.3.1", "known_error": "In our tests on 28 metals, its plasma frequencies missed the measured ones by 13% in the median and were mostly too high, most of all in the magnets Fe and FeSn, at 1.7 and 2.6 times the measured."}, "notes": ["BoltzTraP2 interpolated the bands from 5578 irreducible k-points. The sums over the Fermi surface are at 300 K, without spin–orbit coupling. The plasma frequency is Drude's, unscreened. All electrons are taken to have one mean free path λ, which isn't calculated. Correlations that make electrons heavier are left out."], "values": {"plasma_frequency_eV": 5.99, "rms_fermi_velocity_1e5_m_per_s": 8.87, "resistivity_times_mean_free_path_1e-16_ohm_m2": 12.9, "lowest_plasma_frequency_eV": 5.51, "highest_plasma_frequency_eV": 6.44, "resistivity_times_mean_free_path_along_best_axis_1e-16_ohm_m2": 11.4, "resistivity_times_mean_free_path_along_worst_axis_1e-16_ohm_m2": 15.0}, "structure": {"cell": {"a": 7.378, "b": 8.287, "c": 7.412, "beta": 107.46}, "sites": [["Mg", "2a", 0, 0, 0], ["Mg", "4i", 0.1476, 0, 0.4173], ["Mg", "8j", 0.2068, 0.3148, 0.1811], ["Zn", "4i", 0.382, 0, 0.1829], ["Al", "4h", 0, 0.3197, 0.5]], "relaxed_in": "r²SCAN", "starting_structure": "a calculated one from the Alexandria database"}, "ground_state": {"method": "r²SCAN", "program": "dft", "energy_above_hull_meV_per_atom": 53, "magnetic_order": "none"}, "notes_on_the_results": {"notes": ["The plasma frequency is 6.44 eV at 3° from the normal to the ab plane, 5.99 along b and 5.51 at 3° from a, with a root mean square of 5.99. On their own k-mesh, these sums have 0.34 states per eV and atom at the Fermi level.", "The resistivity times λ is 11.4 × 10⁻¹⁶ Ω m² at 3° from the normal to the ab plane, 12.8 along b and 15.0 at 3° from a, with a harmonic mean of 12.9."]}, "run_times": {"this_property": ["r²SCAN single point with band energies, 11 runs (11 atoms, 245 k-points): from 9 s (bands at 117 k-points) to 38 s (bands at 1,859 k-points) on 16 vCPUs (AMD EPYC), summing to 3.8 min.", "BoltzTraP2, band interpolation and Boltzmann transport, 4 runs (11 atoms): from 8 s (6 bands, 117 irreducible k-points) to 31 s (7 bands, 2,062 irreducible k-points) on 4 vCPUs (AMD EPYC), summing to 61 s.", "BoltzTraP2, band interpolation and Boltzmann transport (11 atoms, 7 bands, 5,578 irreducible k-points): 94 s on 32 vCPUs (AMD EPYC).", "Together these used 1.9 vCPU-hours."]}}